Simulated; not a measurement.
{"formula": "SmNpN2Te", "space_group": "P2_1/m", "property": "band gap", "method": {"name": "HSE06, without phonons or spin–orbit coupling", "program": "Our DFT code (and our DFT code for the ground state's spin–orbit coupling)", "known_error": "We have no test on such magnets, and in our tests on four magnetic dioxides of actinides HSE06 missed the measured gap by 0.3 eV on average."}, "notes": ["The least direct gap is taken within one spin.", "Spin–orbit coupling, which is left out, splits the 5f bands of neptunium, and may change this gap markedly.", "HSE06's band edges were sought on its k-mesh, at points where the ground state's bands lie at or near their edges, and where its own levels pointed to a narrower gap. So a place that symmetry doesn't fix is usually taken from those bands, and is only rough.", "Real 4f levels can lie within the gap, and absorb light below it.", "HSE06 with spin–orbit coupling isn't set up here for magnets.", "Coordinates of k are in the reciprocal axes of the conventional cell.", "The remaining notes are on the crystal's structure and ground state.", "Sm is calculated as trivalent, with its 4f electrons held in the core, so their moment and levels are left out. Its PAW file is pslibrary's, regenerated with an added f projector that was set by agreement with VASP.", "Sm's empty 4f level may really lie below the conduction band, and narrow the gap.", "A partly filled 5f shell has several states in r²SCAN, and a calculation can end in one that is up to 0.1 eV per atom above the lowest, with another gap and another ranking of the magnetic orders.", "The ground state's moments on neptunium are the spins alone, without the orbital moments that spin–orbit coupling brings. The real moments on neptunium, and their order, may be quite different, or they may vanish.", "r²SCAN puts the filled 5f levels of neptunium too high and the empty ones too low, so the real gap may be much wider than r²SCAN's.", "The ground state's two gaps alone don't show whether spin–orbit coupling has inverted the bands.", "r²SCAN can choose the wrong magnetic order, or give one to a crystal that really has none."], "caution": "The crystal's structure or ground state is in some doubt; see the notes after the results.", "values": {"band_gap_eV": 0.81, "gap_type": "indirect", "valence_top_at": "near k = (0.21, 0, −0.12)", "conduction_bottom_at": "near k = (0.33, 0.2, 0.33)", "least_direct_gap_eV": 0.86, "least_direct_gap_at": "near k = (0.21, 0, −0.09)", "band_gap_with_spin_orbit_eV": null}, "structure": {"cell": {"a": 6.887, "b": 4.095, "c": 7.871, "beta": 106.84}, "sites": [["Sm", "2e", 0.1808, 0.25, 0.4257], ["Np", "2e", 0.1476, 0.25, 0.9017], ["N", "2e", 0.9852, 0.25, 0.108], ["N", "2e", 0.9938, 0.25, 0.6429], ["Te", "2e", 0.5454, 0.25, 0.2494]], "relaxed_in": "r²SCAN", "starting_structure": "a calculated one from the Alexandria database"}, "ground_state": {"method": "r²SCAN", "program": "Our DFT code, and our DFT code for spin–orbit coupling", "energy_above_hull_meV_per_atom": 0, "band_gap_eV": 0.1, "band_gap_with_spin_orbit_eV": 0.06, "magnetic_order_without_4f_moments": "ferromagnetic", "kind_of_order_is_decided_in_this_method": false}, "notes_on_the_results": {"notes": ["Both edges belong to the majority spin.", "The remaining notes are on the crystal's structure and ground state.", "The magnetic order is undecided, since the lowest states are too close to rank with confidence.", "The gap depends on the order: in r²SCAN and on the same k-points, another state, with opposed spins and no net moment, has a gap that is 0.13 eV wider.", "The earlier builds can't add it with PAW files that hold 4f electrons in the core. The runs started from the ground state's moments, but not from its filling of the f orbitals, and may have ended in another. The two runs' gaps are 0.06 eV with the coupling and 0.13 eV without it. The gap with the coupling is given as it stands, so its difference from the ground state's own gap includes the change of PAW data. The run with the coupling was started afresh, and also from the state without it. The starts ended within 0.1 meV per atom of each other, and the first is given. The spins' common axis was held where it started, and another may be lower in energy."]}, "run_times": {"this_property": ["Our DFT code, HSE06 single point with band energies, 5 runs (10 atoms, 45 k-points, spin-polarised): from 3.1 min (bands at 7 k-points) to 48 min (bands at 10 k-points) on 16 vCPUs, summing to 84 min.", "Our DFT code, PBEsol+U single point, 2 runs (10 atoms, 12 k-points, spin-polarised): 22 to 32 s each on 4 vCPUs (Intel Xeon).", "Our DFT code, PBEsol+U search for the lowest filling of the orbitals (10 atoms, 12 k-points, spin-polarised, light settings): 4.3 min on 4 vCPUs (Intel Xeon).", "Together these used 23 vCPU-hours."]}}